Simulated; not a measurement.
{"formula": "Sc4AuC2Bi", "space_group": "P-6m2", "property": "magnetic moments under pressure", "method": {"name": "r²SCAN, from cells of slightly less and more volume with the shape and atoms relaxed, at 0 K", "program": "dft", "known_error": "In our tests of r²SCAN on three strongly magnetic metals, the net moment's fall with pressure was within 12% of the measured one in two of them, but three times too small in YFe₂, and in 29 crystals whose d ln m/d ln V was 1 or more, another meta-GGA found no magnetic order in half, and typically differed by a factor of two in the rest."}, "notes": ["The values leave out spin–orbit coupling."], "caution": "The crystal's structure or ground state is in some doubt; see the notes after the results.", "structure": {"cell": {"a": 3.43, "c": 13.98}, "sites": [["Sc", "2g", 0, 0, 0.3197], ["Sc", "2h", "1/3", "2/3", 0.1494], ["Au", "1a", 0, 0, 0], ["C", "2i", "2/3", "1/3", 0.2388], ["Bi", "1d", "1/3", "2/3", 0.5]], "relaxed_in": "r²SCAN", "starting_structure": "a calculated one from the Open Quantum Materials Database"}, "values": {"log_moment_slope_with_log_volume": 1.59, "hydrostatic_bulk_modulus_GPa": 102}, "ground_state": {"method": "r²SCAN", "program": "dft", "energy_above_hull_meV_per_atom": 15, "magnetic_order": "ferromagnetic", "kind_of_order_is_decided_in_this_method": false}, "notes_on_the_results": {"notes": ["With 2% less and more volume (steps of 0.02 in ln V), and the shape and atoms relaxed, in the same magnetic order, the pressure changes by +2.13 and −1.93 GPa, which is a bulk modulus of 102 GPa. Each 1% of volume changes a by 0.29% and c by 0.42%.", "The integral of the spin density's size, which is 0.10 μB per atom, changes by −2.89% when squeezed and by +3.45% when stretched, so d ln m/d ln V is 1.59. The net moment changes by −0.028 and +0.031 μB per formula unit.", "The remaining notes are on the crystal's structure and ground state.", "The magnetic order is undecided, since a rougher run with opposed spins, which are slight within the atomic spheres, ended near or below parallel spins and wasn't followed up. DFT often gives a metal weak moments that the real one lacks, so this one's may not be real."]}, "run_times": {"this_property": ["r²SCAN relaxation in a fixed cell, 7 runs (8 atoms, 784 k-points, spin-polarised): from 23 s (2 steps) to 34 s (4 steps) on 16 vCPUs (AMD EPYC), summing to 3.3 min."]}}